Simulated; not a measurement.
{"material": "amorphous SiO₂/largely crystalline HfO₂ with an oxide layer of 75% Ta and 25% P", "family": "dipole layers between amorphous silica and largely crystalline hafnia", "design": {"dopant": "Ta", "codopant": "P", "share": 25}, "added_cations_1e14_per_cm2": {"P": 1.81, "Ta": 5.44}, "method": "Learned potentials made this structure. NEP89 quenched the two films, and PET-MAD relaxed them, and then, with every mass set to 25 u, melted the middle of the stack at 5000 K, held it at 3200 K for 4.5 ps, cooled it to 1400 K in 9 ps and then to 100 K, and relaxed it. r²SCAN at 500 eV (PAW, Γ point, dipole correction) then relaxed it for up to 12 steps, towards 0.12 eV/Å. Atoms tagged 0 stayed where the potentials put them, and those tagged 2 moved as one body. The undoped stacks' and crystalline oxides' values were calculated beforehand in the DFT code, with the same PAW files. A threshold shift is the vacuum step of a blank, which is the same stack with a layer of HfO₂, less this stack's. In trials with P alone, no chain of bonds joined the silica to the hafnia in 3 of 16 cells. The shift of such a cell is that of two separate faces with the oxide between them, and not of a bonded gate stack.", "check_against_measurements": "This method missed its check: for six elements, differences between mean shifts were 0.32 V off, where 0.25 was allowed and predicting no change gives 0.44. That supports a large change's direction, and not its size. The other quantities are unchecked.", "limits": "There is no silicon channel, gate metal or fixed charge, and the layer was put at the interface by hand. The potentials have no explicit long-range electrostatics. PET-MAD's energies favour large dipoles more than r²SCAN's do, so it probably exaggerates differences between layers. The slab's free faces can set its gap. The melt's height is fixed by an assumed volume for each oxide, which the added thickness mostly repeats.", "note": "This is one small glass. Its step scatters from glass to glass by 0.6 to 1.2 V, depending on the layer, so only the mean of many is a prediction. A state's shares are as the DFT code divides it among the atoms, and another division would give other shares.", "zero_of_the_shifts": "The blank only adds HfO₂ to HfO₂, which should shift nothing, yet its vacuum step lies 0.26 ± 0.05 V from that of the stack with no layer, for an unknown cause. So the zero of these shifts is unsure by about that much, and those from the blank were mostly more negative than the measured ones. This layer's mean shift is negative from the blank and positive from the stack with no layer, so the calculation doesn't show which way it moves a threshold.", "threshold_shift_of_all_cells_V": {"mean": -0.209, "standard_error": 0.077, "cells": 125, "mean_from_the_stack_with_no_layer": 0.042}, "r2SCAN": {"vacuum_step_hafnia_less_silica_eV": -3.208, "slab_gap_eV": 1.185, "highest_filled_state_shares": {"O": 0.94, "Si": 0.06, "Hf": 0.0, "Ta": 0.0, "P": 0.0}, "lowest_empty_state_shares": {"O": 0.34, "Si": 0.0, "Hf": 0.11, "Ta": 0.55, "P": 0.0}, "threshold_shift_V": 1.663, "largest_force_left_eV_per_angstrom": 0.063, "dopants": {"P": {"effective_coordination_number": 3.97, "oxygen_bond_angstrom": 1.537, "share_of_its_oxygens_on_Si": 0.25, "share_of_its_oxygens_on_Hf": 0.25}, "Ta": {"effective_coordination_number": 5.13, "oxygen_bond_angstrom": 1.94, "share_of_its_oxygens_on_Si": 0.32, "share_of_its_oxygens_on_Hf": 0.46}}, "Si_O_Si_bridges": 41, "oxygens_on_one_Si": 14, "O_O_bonds": 0}, "structure_from_the_learned_potentials": {"cell_angstrom": [10.5, 10.5, 30.0], "elements": "O Si Si Si O O O Si O O O O O O O Si O O Si Si O O Si O O Si O O Si O Si O Si O Si O O O Si O O O O O Si Si O O O Si O O O O Si O O Si O O O O O Si O Si O Si Si Si O O O O O Hf O Hf O O Hf Hf Hf Hf Hf O O O Hf O O O O Hf O Hf O O O O O O O O O O O O O Hf O Hf Hf O Hf Hf O O O O Hf Hf O O O Hf O O Hf O Hf Hf Hf O O O Hf O O O O Hf O O O O O O Ta Ta O O Ta Ta O Ta O O O O O Ta O O P P O O O O O O", "tags": "1110101001101010110001001000111010000111111011110110101010000101001110101111211111112121212222212212122212221221222111112111222111222211221221211111111111111111111111111111", "positions_angstrom": [[0.265, 7.177, 13.027], [7.766, 9.324, 10.187], [1.372, 6.694, 14.158], [6.634, 8.382, 7.502], [8.307, 1.254, 12.253], [3.826, 2.789, 8.817], [9.223, 9.316, 13.229], [9.465, 2.589, 8.27], [0.504, 2.255, 7.806], [8.006, 6.971, 12.923], [0.598, 6.615, 10.5], [0.215, 10.23, 7.763], [7.057, 9.492, 11.672], [9.564, 5.928, 6.082], [8.261, 0.324, 9.874], [0.152, 10.073, 6.128], [0.677, 2.261, 12.415], [6.949, 2.692, 10.435], [8.408, 1.641, 5.833], [4.251, 2.934, 7.277], [5.741, 6.997, 7.504], [7.183, 10.339, 14.26], [5.97, 5.375, 7.425], [7.142, 5.053, 6.361], [5.373, 6.662, 12.825], [5.689, 0.572, 6.095], [8.088, 7.968, 6.959], [10.138, 7.206, 8.393], [1.772, 1.374, 11.546], [1.264, 4.827, 12.258], [6.431, 4.246, 10.416], [8.391, 1.663, 7.468], [3.507, 3.49, 10.214], [6.766, 9.087, 8.944], [2.854, 0.858, 6.141], [1.548, 0.157, 5.469], [4.211, 0.313, 5.425], [1.297, 0.858, 10.045], [9.598, 6.822, 9.87], [0.426, 7.149, 17.083], [4.825, 4.211, 10.772], [0.761, 5.337, 14.769], [2.331, 4.58, 9.942], [4.683, 4.481, 6.978], [9.314, 7.714, 13.459], [3.827, 7.036, 12.707], [2.917, 6.306, 13.843], [9.434, 2.49, 9.899], [3.076, 2.492, 6.216], [8.22, 1.725, 10.66], [8.574, 5.672, 10.118], [6.43, 4.784, 8.861], [8.972, 8.285, 10.386], [9.149, 4.119, 7.873], [6.782, 5.914, 13.023], [2.651, 0.53, 7.751], [3.086, 6.644, 11.331], [9.586, 7.378, 6.859], [9.504, 0.503, 5.434], [8.792, 3.213, 5.434], [6.974, 1.133, 5.244], [3.033, 2.365, 11.288], [6.045, 9.573, 6.589], [7.908, 10.256, 12.827], [5.433, 1.809, 7.132], [8.686, 4.574, 6.379], [2.184, 0.21, 12.632], [4.763, 2.74, 16.182], [1.792, 5.704, 10.967], [1.196, 0.878, 8.385], [9.042, 3.891, 13.635], [10.424, 8.464, 5.962], [8.621, 1.675, 15.243], [5.733, 10.25, 18.83], [10.043, 2.833, 19.108], [8.342, 6.793, 19.482], [10.115, 1.331, 22.941], [3.1, 4.274, 20.632], [6.627, 5.403, 18.801], [8.367, 8.08, 21.132], [4.87, 9.184, 17.29], [10.063, 4.184, 20.656], [10.099, 9.449, 20.645], [6.458, 9.39, 20.627], [6.615, 5.11, 24.329], [1.305, 5.284, 20.84], [4.866, 9.062, 24.694], [4.783, 7.983, 21.065], [4.866, 7.694, 23.223], [6.618, 7.902, 19.297], [3.111, 3.86, 22.743], [6.615, 6.578, 22.935], [10.118, 3.859, 22.746], [10.114, 5.109, 24.332], [3.113, 1.33, 22.938], [6.595, 4.052, 20.618], [4.862, 3.813, 24.694], [1.368, 9.059, 24.695], [7.87, 4.026, 16.542], [10.114, 6.578, 22.939], [5.196, 7.128, 17.189], [1.367, 3.812, 24.706], [1.364, 1.002, 24.756], [8.365, 1.005, 24.755], [3.008, 5.788, 19.09], [8.361, 6.257, 24.753], [6.622, 3.858, 22.746], [4.866, 1.003, 24.748], [8.204, 0.08, 20.483], [4.866, 2.444, 23.222], [6.622, 9.107, 22.74], [6.447, 5.575, 16.72], [1.364, 7.694, 23.22], [1.364, 6.255, 24.753], [8.366, 7.696, 23.221], [1.158, 6.712, 19.262], [8.063, 0.944, 17.622], [1.449, 8.012, 20.889], [9.994, 8.095, 19.236], [6.734, 2.481, 19.283], [10.115, 10.356, 24.326], [3.151, 9.425, 20.618], [5.89, 2.566, 14.981], [8.435, 2.728, 21.078], [3.117, 6.579, 22.939], [6.617, 10.359, 24.325], [10.117, 9.108, 22.739], [8.258, 5.276, 20.87], [4.782, 1.517, 19.363], [3.577, 8.386, 18.836], [1.364, 2.446, 23.23], [8.367, 2.448, 23.227], [3.114, 10.355, 24.325], [8.37, 3.813, 24.704], [10.262, 0.438, 19.163], [1.674, 0.532, 15.315], [3.114, 5.108, 24.33], [6.619, 1.33, 22.935], [1.398, 0.088, 20.893], [4.867, 6.256, 24.756], [8.368, 9.062, 24.696], [4.839, 6.749, 19.324], [3.114, 9.107, 22.738], [3.718, 8.619, 13.047], [4.883, 2.795, 21.063], [10.034, 5.561, 19.122], [9.462, 9.183, 16.533], [2.983, 0.387, 19.087], [8.546, 1.61, 19.318], [1.429, 1.518, 19.449], [1.451, 1.862, 17.406], [3.93, 9.716, 15.618], [2.656, 9.656, 14.217], [8.067, 10.421, 16.014], [6.796, 5.262, 14.558], [7.697, 3.252, 14.916], [6.693, 9.345, 16.535], [3.044, 2.846, 19.244], [4.984, 4.268, 16.692], [0.822, 2.815, 15.189], [6.936, 4.799, 11.89], [0.398, 3.789, 13.557], [8.366, 6.95, 17.284], [4.915, 5.272, 20.751], [9.587, 7.601, 16.56], [1.804, 1.913, 15.938], [9.287, 7.282, 15.076], [3.209, 2.527, 15.608], [4.792, 0.112, 21.021], [4.913, 1.631, 17.312], [1.277, 2.705, 21.023], [1.59, 8.231, 14.806]]}, "structure_after_r2SCAN": {"cell_angstrom": [10.5, 10.5, 30.0], "elements": "O Si Si Si O O O Si O O O O O O O Si O O Si Si O O Si O O Si O O Si O Si O Si O Si O O O Si O O O O O Si Si O O O Si O O O O Si O O Si O O O O O Si O Si O Si Si Si O O O O O Hf O Hf O O Hf Hf Hf Hf Hf O O O Hf O O O O Hf O Hf O O O O O O O O O O O O O Hf O Hf Hf O Hf Hf O O O O Hf Hf O O O Hf O O Hf O Hf Hf Hf O O O Hf O O O O Hf O O O O O O Ta Ta O O Ta Ta O Ta O O O O O Ta O O P P O O O O O O", "tags": "1110101001101010110001001000111010000111111011110110101010000101001110101111211111112121212222212212122212221221222111112111222111222211221221211111111111111111111111111111", "positions_angstrom": [[0.322, 7.396, 12.986], [7.771, 9.401, 10.147], [1.459, 6.888, 14.079], [6.634, 8.382, 7.502], [8.317, 1.363, 12.206], [3.826, 2.789, 8.817], [9.228, 9.506, 13.183], [9.465, 2.589, 8.27], [0.504, 2.255, 7.806], [8.063, 7.149, 12.788], [0.643, 6.815, 10.491], [0.215, 10.23, 7.763], [7.051, 9.575, 11.632], [9.564, 5.928, 6.082], [8.181, 0.423, 9.83], [0.152, 10.073, 6.128], [0.537, 2.535, 12.261], [6.914, 2.786, 10.5], [8.408, 1.641, 5.833], [4.251, 2.934, 7.277], [5.741, 6.997, 7.504], [7.107, 10.509, 14.15], [5.97, 5.375, 7.425], [7.142, 5.053, 6.361], [5.422, 7.076, 12.584], [5.689, 0.572, 6.095], [8.088, 7.968, 6.959], [10.138, 7.206, 8.393], [1.643, 1.58, 11.485], [1.368, 5.049, 12.194], [6.378, 4.322, 10.423], [8.391, 1.663, 7.468], [3.468, 3.59, 10.152], [6.766, 9.087, 8.944], [2.854, 0.858, 6.141], [1.548, 0.157, 5.469], [4.211, 0.313, 5.425], [1.247, 0.917, 10.041], [9.612, 6.916, 9.888], [0.244, 7.528, 17.022], [4.772, 4.293, 10.755], [0.854, 5.529, 14.697], [2.342, 4.726, 9.837], [4.683, 4.481, 6.978], [9.347, 7.902, 13.354], [3.844, 7.325, 12.529], [3.012, 6.558, 13.708], [9.42, 2.546, 9.894], [3.076, 2.492, 6.216], [8.187, 1.815, 10.626], [8.632, 5.771, 10.244], [6.43, 4.784, 8.861], [9.018, 8.42, 10.357], [9.149, 4.119, 7.873], [6.752, 6.217, 12.863], [2.651, 0.53, 7.751], [3.143, 6.838, 11.172], [9.586, 7.378, 6.859], [9.504, 0.503, 5.434], [8.792, 3.213, 5.434], [6.974, 1.133, 5.244], [2.935, 2.522, 11.253], [6.045, 9.573, 6.589], [7.892, 10.385, 12.747], [5.433, 1.809, 7.132], [8.686, 4.574, 6.379], [1.998, 0.466, 12.64], [4.525, 3.173, 15.981], [1.847, 5.883, 10.852], [1.196, 0.878, 8.385], [8.959, 4.275, 13.583], [10.424, 8.464, 5.962], [8.364, 2.043, 15.083], [5.467, 10.764, 18.676], [9.718, 3.329, 18.919], [8.018, 7.288, 19.311], [9.772, 1.893, 22.755], [2.781, 4.786, 20.447], [6.342, 5.871, 18.643], [8.024, 8.61, 20.945], [4.739, 9.6, 17.143], [9.731, 4.68, 20.468], [9.78, 9.968, 20.448], [6.148, 9.893, 20.438], [6.272, 5.672, 24.144], [0.98, 5.784, 20.673], [4.523, 9.624, 24.508], [4.466, 8.491, 20.886], [4.523, 8.256, 23.038], [6.291, 8.405, 19.092], [2.768, 4.421, 22.558], [6.272, 7.14, 22.749], [9.775, 4.421, 22.561], [9.771, 5.67, 24.146], [2.77, 1.892, 22.752], [6.284, 4.566, 20.424], [4.519, 4.374, 24.508], [1.024, 9.62, 24.51], [7.611, 4.392, 16.42], [9.771, 7.14, 22.753], [4.963, 7.539, 17.009], [1.024, 4.374, 24.52], [1.021, 1.563, 24.57], [8.022, 1.567, 24.569], [2.693, 6.286, 18.926], [8.018, 6.818, 24.567], [6.279, 4.419, 22.56], [4.523, 1.565, 24.562], [7.89, 0.596, 20.306], [4.522, 3.006, 23.037], [6.279, 9.669, 22.555], [6.204, 5.974, 16.527], [1.021, 8.255, 23.035], [1.021, 6.817, 24.568], [8.022, 8.257, 23.036], [0.839, 7.197, 19.102], [7.817, 1.391, 17.444], [1.128, 8.538, 20.708], [9.668, 8.595, 19.063], [6.417, 2.988, 19.096], [9.772, 10.917, 24.141], [2.848, 9.926, 20.418], [5.68, 2.983, 14.822], [8.102, 3.256, 20.899], [2.774, 7.141, 22.753], [6.274, 10.92, 24.14], [9.774, 9.67, 22.554], [7.929, 5.802, 20.722], [4.467, 2.021, 19.183], [3.336, 8.891, 18.639], [1.021, 3.008, 23.044], [8.024, 3.01, 23.042], [2.771, 10.917, 24.14], [8.027, 4.375, 24.519], [9.956, 0.935, 18.99], [1.655, 0.754, 15.358], [2.771, 5.669, 24.144], [6.275, 1.891, 22.75], [1.089, 0.604, 20.72], [4.524, 6.817, 24.57], [8.025, 9.624, 24.511], [4.532, 7.221, 19.126], [2.771, 9.669, 22.553], [3.616, 8.898, 12.88], [4.557, 3.319, 20.88], [9.7, 6.056, 18.976], [9.342, 9.524, 16.324], [2.681, 0.884, 18.926], [8.218, 2.107, 19.112], [1.122, 2.01, 19.271], [1.211, 2.31, 17.246], [3.976, 10.102, 15.396], [2.606, 9.902, 14.118], [7.936, 10.775, 15.868], [6.644, 5.681, 14.444], [7.506, 3.658, 14.763], [6.602, 9.724, 16.511], [2.729, 3.35, 19.078], [4.723, 4.707, 16.493], [0.592, 2.949, 14.955], [6.82, 4.946, 11.902], [0.309, 4.069, 13.397], [8.159, 7.368, 17.122], [4.602, 5.782, 20.574], [9.423, 7.951, 16.422], [1.632, 2.206, 15.79], [9.252, 7.488, 14.972], [2.974, 2.931, 15.41], [4.474, 0.622, 20.841], [4.619, 2.102, 17.157], [0.945, 3.222, 20.843], [1.666, 8.41, 14.784]]}, "run_times": ["melt and quench of 2 cells with the learned potential PET-MAD, 64 runs (172 atoms): 3,131 to 8,071 s each on 4 vCPUs (AMD EPYC).", "r²SCAN relaxation, 128 runs (172 atoms): 114 to 1,486 s each on 16 vCPUs (AMD EPYC, Intel Xeon).", "HSE06 single point, 4 runs (172 atoms): 612 to 1,026 s each on 16 vCPUs (AMD EPYC, Intel Xeon)."]}